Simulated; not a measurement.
{"formula": "Zr4RuPd", "space_group": "Cmmm", "property": "relaxed structure and formation energy", "method": {"name": "r²SCAN", "program": "dft", "known_error": "On alloys and other crystals with few anions or none in our tests, it missed measured formation enthalpies by 0.05 eV per atom and volumes by 1.5% on average. Its competing phases and elements may have used any of our builds. Put on one zero, their energies agreed within 0.13 meV per atom in nine of ten, but about one magnetic run in fifty ended in another state."}, "notes": ["A learned potential took the relaxation's first steps, and DFT finished it. No distortion of lower symmetry was looked for, except any that an order of spins or orbitals brings, so the crystal may be unstable against one.", "The hull is built from a list of measured and predicted phases of these elements, in the same method. Most of those were relaxed by a learned potential and then loosely by DFT, which in a few left the potential's cell as it was.", "In our tests the cohesive energies of 22 transition metals missed by 0.4 eV per atom on average, and a compound carries its elements' errors in proportion.", "The states at the Fermi level are averaged over about 0.1 eV.", "A label such as Zr1 counts that element's sites, in the structure's order.", "Our list of phases has no other structure of this formula, so none was compared."], "values": {"formation_energy_eV_per_atom": -0.447, "energy_above_hull_meV_per_atom": 38, "cohesive_energy_eV_per_atom": 5.97, "band_gap_eV": 0.0, "states_at_fermi_level_per_eV_per_atom": 0.73, "unenhanced_sommerfeld_coefficient_mJ_per_K2_per_mol_of_atoms": 1.73, "density_g_per_cm3": 8.11, "volume_Å3_per_atom": 19.53, "magnetic_order": "none", "dimensions_of_bonding": 3, "is_polar": false, "nearest_neighbours_Å": {"Zr–Ru": 2.85, "Zr–Pd": 2.86}, "neighbours": {"Zr1": "2 Pd at 2.87 Å, 2 Ru at 2.87 Å and 9 Zr at 3.10 to 3.34 Å", "Zr2": "2 Ru at 2.85 Å, 2 Pd at 2.86 Å and 9 Zr at 3.11 to 3.30 Å", "Ru": "8 Zr (4 at 2.85 and 4 at 2.87 Å) and 4 Pd at 3.30 Å", "Pd": "8 Zr (4 at 2.86 and 4 at 2.87 Å) and 4 Ru at 3.30 Å"}, "lowest_mixture_of_other_formulas": [{"formula": "Zr2Pd", "space_group": "I4/mmm", "share_of_atoms": 0.5, "formation_energy_eV_per_atom": -0.49, "structure_is_from": "the Materials Project"}, {"formula": "ZrRu", "space_group": "Pm-3m", "share_of_atoms": 0.333, "formation_energy_eV_per_atom": -0.72, "structure_is_from": "the Materials Project"}, {"formula": "Zr", "share_of_atoms": 0.167}], "energy_above_that_mixture_meV_per_atom": 38}, "structure": {"cell": {"a": 4.683, "b": 10.728, "c": 4.665}, "sites": [["Zr", "4i", 0, 0.3445, 0], ["Zr", "4j", 0, 0.1527, 0.5], ["Ru", "2a", 0, 0, 0], ["Pd", "2c", 0.5, 0, 0.5]], "relaxed_in": "r²SCAN", "before_relaxation": {"source": "a calculated one from the Open Quantum Materials Database", "space_group": "Cmmm", "cell": {"a": 4.706, "b": 10.729, "c": 4.683}, "sites": [["Zr", "4i", 0, 0.3445, 0], ["Zr", "4j", 0, 0.1532, 0.5], ["Ru", "2a", 0, 0, 0], ["Pd", "2c", 0.5, 0, 0.5]]}}, "notes_on_the_results": {"notes": ["The formation energy is relative to ω-Zr (lower in r²SCAN than its usual form), hcp Ru and fcc Pd (ferromagnetic in r²SCAN, unlike the real metal; the moments lower that metal by about 10 meV per Pd atom).", "No lower state came from starting with parallel or opposed spins."]}, "run_times": {"relaxation_and_ground_state": ["The learned potential PET-MAD, first guess at the structure, which DFT may not use (6 atoms): 17 s on 4 vCPUs (AMD EPYC).", "r²SCAN single point, 13 runs (6 atoms): from 8 s (256 k-points, light settings) to 19 s (864 k-points) on 4 vCPUs (Intel Xeon), summing to 3.0 min.", "r²SCAN relaxation (6 atoms, 320 k-points, 5 steps): 18 s on 4 vCPUs (Intel Xeon).", "r²SCAN single point with band energies (6 atoms, 420 k-points, bands at 302 k-points): 13 s on 16 vCPUs (Intel Xeon).", "Together these used 18 vCPU-minutes."]}}